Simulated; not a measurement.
{"series": "Core levels after adsorption of ZrCl4 on NHx-ended nitrides", "what_changes": "the nitride", "about": "These values are gathered from the members' own records, and the series may have further members that aren't given here. A pair of members is compared in the methods that have both. The methods disagree on it if two put it in opposite orders, each by more than any stated margin, and it's otherwise too close to tell if one is within that margin. Signs are counted likewise. A percentage is null where the mean size is within the margin. Agreement between methods doesn't show that they're right.", "quantities": [{"quantity": "Zr 3d5/2 binding energy from the clean face's vacuum level, in eV", "methods_and_checks": ["Plane-wave PAW DFT in VASP 6.6.1, as the difference of total energies with and without a core hole, corrected on a surface for the hole's periodic images. Each functional takes the same structure, which r²SCAN+rVV10 in our DFT code relaxed, mostly from a learned potential's proposal. Each element's binding energies are tied to one measured line, so the functionals' agreement on their size shows little, and it's their changes between members that test them. The runs have a frozen core, and on our test molecules r²SCAN's 2p shifts of Al, Si, P and S were on average 6 to 7% larger than all-electron PySCF's, by up to 0.6 eV, and some metals' were off by as large a share or more. A small shift whose initial- and final-state parts nearly cancel can be off by a larger one. A member with unlike atoms of an element gives the sort that its note names. Unless the quantity names an element, that atom can be of another element from one member to the next, as the one that binds comes first. Outside metals each face has its own zero, its vacuum level, so a change of binding energy between faces includes that of their potentials, and spectra wouldn't show it as it stands. Members can differ in their site and coverage, and their own records have the known errors."], "members": [{"member": "AlN(0001), with NH₂ on three in four of the top Al atoms and NH₃ on the rest", "note": "3d5/2 of Zr in ZrCl4, bonded to 4 Cl, and to 3 N of the surface; its own record has a doubt; its sort is unchecked against measurements", "r²SCAN": 185.45, "HSE06": 185.41, "PBEsol": 185.07}, {"member": "β-Si₃N₄(0001) with 6.0 NH₂ and 6.0 NH per nm²", "note": "3d5/2 of Zr in ZrCl4, bonded to 4 Cl, and to N of the surface; its sort is unchecked against measurements", "r²SCAN": 185.45, "HSE06": 185.45, "PBEsol": 185.06}], "agreement": {"margin": 0.1, "all methods": {"on_each_member's_sign": {"agree": 2, "disagree": 0}, "on_each_pair's_order": {"agree": 0, "disagree": 0, "too_close_to_tell": 1}}, "HSE06 against r²SCAN": {"on_each_member's_sign": {"agree": 2, "disagree": 0}, "on_each_pair's_order": {"agree": 0, "disagree": 0, "too_close_to_tell": 1}, "mean_difference": -0.02, "mean_absolute_difference_as_percent_of_the_mean_size": 0.0, "mean_absolute_difference_in_changes_between_members_as_percent_of_their_mean_size": null}, "PBEsol against r²SCAN": {"on_each_member's_sign": {"agree": 2, "disagree": 0}, "on_each_pair's_order": {"agree": 0, "disagree": 0, "too_close_to_tell": 1}, "mean_difference": -0.385, "mean_absolute_difference_as_percent_of_the_mean_size": 0.2, "mean_absolute_difference_in_changes_between_members_as_percent_of_their_mean_size": null}}}, {"quantity": "shift from free ZrCl4's Zr bonded to 4 Cl, in eV", "methods_and_checks": ["Plane-wave PAW DFT in VASP 6.6.1, as the difference of total energies with and without a core hole, corrected on a surface for the hole's periodic images. Each functional takes the same structure, which r²SCAN+rVV10 in our DFT code relaxed, mostly from a learned potential's proposal. Each element's binding energies are tied to one measured line, so the functionals' agreement on their size shows little, and it's their changes between members that test them. The runs have a frozen core, and on our test molecules r²SCAN's 2p shifts of Al, Si, P and S were on average 6 to 7% larger than all-electron PySCF's, by up to 0.6 eV, and some metals' were off by as large a share or more. A small shift whose initial- and final-state parts nearly cancel can be off by a larger one. A member with unlike atoms of an element gives the sort that its note names. Unless the quantity names an element, that atom can be of another element from one member to the next, as the one that binds comes first. Outside metals each face has its own zero, its vacuum level, so a change of binding energy between faces includes that of their potentials, and spectra wouldn't show it as it stands. Members can differ in their site and coverage, and their own records have the known errors."], "members": [{"member": "AlN(0001), with NH₂ on three in four of the top Al atoms and NH₃ on the rest", "note": "3d5/2 of Zr in ZrCl4, bonded to 4 Cl, and to 3 N of the surface; counted from free ZrCl4's Zr bonded to 4 Cl; its own record has a doubt; its sort is unchecked against measurements", "r²SCAN": -3.9, "HSE06": -3.94, "PBEsol": -3.88}, {"member": "β-Si₃N₄(0001) with 6.0 NH₂ and 6.0 NH per nm²", "note": "3d5/2 of Zr in ZrCl4, bonded to 4 Cl, and to N of the surface; counted from free ZrCl4's Zr bonded to 4 Cl; its sort is unchecked against measurements", "r²SCAN": -3.9, "HSE06": -3.9, "PBEsol": -3.89}, {"member": "TiN(111), with a full layer of NH in the places of the next N", "note": "3d5/2 of Zr in ZrCl4, bonded to 4 Cl, and to 3 N of the surface; counted from free ZrCl4's Zr bonded to 4 Cl; its sort is unchecked against measurements", "r²SCAN": -5.4, "RPBE": -5.36, "PBEsol": -5.26}], "agreement": {"margin": 0.1, "all methods": {"on_each_member's_sign": {"agree": 3, "disagree": 0}, "on_each_pair's_order": {"agree": 2, "disagree": 0, "too_close_to_tell": 1}}, "PBEsol against r²SCAN": {"on_each_member's_sign": {"agree": 3, "disagree": 0}, "on_each_pair's_order": {"agree": 2, "disagree": 0, "too_close_to_tell": 1}, "mean_difference": 0.0567, "mean_absolute_difference_as_percent_of_the_mean_size": 1.3, "mean_absolute_difference_in_changes_between_members_as_percent_of_their_mean_size": 8.7}, "HSE06 against r²SCAN": {"on_each_member's_sign": {"agree": 2, "disagree": 0}, "on_each_pair's_order": {"agree": 0, "disagree": 0, "too_close_to_tell": 1}, "mean_difference": -0.02, "mean_absolute_difference_as_percent_of_the_mean_size": 0.5, "mean_absolute_difference_in_changes_between_members_as_percent_of_their_mean_size": null}}}, {"quantity": "Cl 2p3/2 binding energy from the clean face's vacuum level, in eV", "methods_and_checks": ["Plane-wave PAW DFT in VASP 6.6.1, as the difference of total energies with and without a core hole, corrected on a surface for the hole's periodic images. Each functional takes the same structure, which r²SCAN+rVV10 in our DFT code relaxed, mostly from a learned potential's proposal. Each element's binding energies are tied to one measured line, so the functionals' agreement on their size shows little, and it's their changes between members that test them. The runs have a frozen core, and on our test molecules r²SCAN's 2p shifts of Al, Si, P and S were on average 6 to 7% larger than all-electron PySCF's, by up to 0.6 eV, and some metals' were off by as large a share or more. A small shift whose initial- and final-state parts nearly cancel can be off by a larger one. A member with unlike atoms of an element gives the sort that its note names. Unless the quantity names an element, that atom can be of another element from one member to the next, as the one that binds comes first. Outside metals each face has its own zero, its vacuum level, so a change of binding energy between faces includes that of their potentials, and spectra wouldn't show it as it stands. Members can differ in their site and coverage, and their own records have the known errors."], "members": [{"member": "AlN(0001), with NH₂ on three in four of the top Al atoms and NH₃ on the rest", "note": "2p3/2 of Cl in ZrCl4, bonded to Zr; its own record has a doubt; its sort is unchecked against measurements", "r²SCAN": 201.5, "HSE06": 201.48, "PBEsol": 201.62}, {"member": "β-Si₃N₄(0001) with 6.0 NH₂ and 6.0 NH per nm²", "note": "2p3/2 of Cl in ZrCl4, bonded to Zr; its sort is unchecked against measurements", "r²SCAN": 202.05, "HSE06": 202.05, "PBEsol": 202.1}], "agreement": {"margin": 0.1, "all methods": {"on_each_member's_sign": {"agree": 2, "disagree": 0}, "on_each_pair's_order": {"agree": 1, "disagree": 0}}, "HSE06 against r²SCAN": {"on_each_member's_sign": {"agree": 2, "disagree": 0}, "on_each_pair's_order": {"agree": 1, "disagree": 0}, "mean_difference": -0.01, "mean_absolute_difference_as_percent_of_the_mean_size": 0.0, "mean_absolute_difference_in_changes_between_members_as_percent_of_their_mean_size": 3.6}, "PBEsol against r²SCAN": {"on_each_member's_sign": {"agree": 2, "disagree": 0}, "on_each_pair's_order": {"agree": 1, "disagree": 0}, "mean_difference": 0.085, "mean_absolute_difference_as_percent_of_the_mean_size": 0.0, "mean_absolute_difference_in_changes_between_members_as_percent_of_their_mean_size": 12.7}}}, {"quantity": "shift from free ZrCl4's Cl bonded to Zr, in eV", "methods_and_checks": ["Plane-wave PAW DFT in VASP 6.6.1, as the difference of total energies with and without a core hole, corrected on a surface for the hole's periodic images. Each functional takes the same structure, which r²SCAN+rVV10 in our DFT code relaxed, mostly from a learned potential's proposal. Each element's binding energies are tied to one measured line, so the functionals' agreement on their size shows little, and it's their changes between members that test them. The runs have a frozen core, and on our test molecules r²SCAN's 2p shifts of Al, Si, P and S were on average 6 to 7% larger than all-electron PySCF's, by up to 0.6 eV, and some metals' were off by as large a share or more. A small shift whose initial- and final-state parts nearly cancel can be off by a larger one. A member with unlike atoms of an element gives the sort that its note names. Unless the quantity names an element, that atom can be of another element from one member to the next, as the one that binds comes first. Outside metals each face has its own zero, its vacuum level, so a change of binding energy between faces includes that of their potentials, and spectra wouldn't show it as it stands. Members can differ in their site and coverage, and their own records have the known errors."], "members": [{"member": "AlN(0001), with NH₂ on three in four of the top Al atoms and NH₃ on the rest", "note": "2p3/2 of Cl in ZrCl4, bonded to Zr; counted from free ZrCl4's Cl bonded to Zr; its own record has a doubt; its sort is unchecked against measurements", "r²SCAN": -4.5, "HSE06": -4.54, "PBEsol": -4.38}, {"member": "β-Si₃N₄(0001) with 6.0 NH₂ and 6.0 NH per nm²", "note": "2p3/2 of Cl in ZrCl4, bonded to Zr; counted from free ZrCl4's Cl bonded to Zr; its sort is unchecked against measurements", "r²SCAN": -3.95, "HSE06": -3.97, "PBEsol": -3.91}, {"member": "TiN(111), with a full layer of NH in the places of the next N", "note": "2p3/2 of Cl in ZrCl4, bonded to Zr; counted from free ZrCl4's Cl bonded to Zr; its sort is unchecked against measurements", "r²SCAN": -5.63, "RPBE": -5.61, "PBEsol": -5.51}], "agreement": {"margin": 0.1, "all methods": {"on_each_member's_sign": {"agree": 3, "disagree": 0}, "on_each_pair's_order": {"agree": 3, "disagree": 0}}, "PBEsol against r²SCAN": {"on_each_member's_sign": {"agree": 3, "disagree": 0}, "on_each_pair's_order": {"agree": 3, "disagree": 0}, "mean_difference": 0.0933, "mean_absolute_difference_as_percent_of_the_mean_size": 2.0, "mean_absolute_difference_in_changes_between_members_as_percent_of_their_mean_size": 4.8}, "HSE06 against r²SCAN": {"on_each_member's_sign": {"agree": 2, "disagree": 0}, "on_each_pair's_order": {"agree": 1, "disagree": 0}, "mean_difference": -0.03, "mean_absolute_difference_as_percent_of_the_mean_size": 0.7, "mean_absolute_difference_in_changes_between_members_as_percent_of_their_mean_size": 3.6}}}, {"quantity": "shift from the substrate's own line, of a surface atom that the species has changed, in eV", "methods_and_checks": ["Plane-wave PAW DFT in VASP 6.6.1, as the difference of total energies with and without a core hole, corrected on a surface for the hole's periodic images. Each functional takes the same structure, which r²SCAN+rVV10 in our DFT code relaxed, mostly from a learned potential's proposal. Each element's binding energies are tied to one measured line, so the functionals' agreement on their size shows little, and it's their changes between members that test them. The runs have a frozen core, and on our test molecules r²SCAN's 2p shifts of Al, Si, P and S were on average 6 to 7% larger than all-electron PySCF's, by up to 0.6 eV, and some metals' were off by as large a share or more. A small shift whose initial- and final-state parts nearly cancel can be off by a larger one. A member with unlike atoms of an element gives the sort that its note names. Unless the quantity names an element, that atom can be of another element from one member to the next, as the one that binds comes first. Outside metals each face has its own zero, its vacuum level, so a change of binding energy between faces includes that of their potentials, and spectra wouldn't show it as it stands. Members can differ in their site and coverage, and their own records have the known errors."], "members": [{"member": "AlN(0001), with NH₂ on three in four of the top Al atoms and NH₃ on the rest", "note": "1s of surface N bonded to 2 H and Al, and to Zr of the species; its own record has a doubt; its sort is unchecked against measurements. Its polar slab has a field that, by a PBEsol test of one ending, lowers the top's lines against the substrate's own by roughly 0.55 eV, which can be most of a shift.", "r²SCAN": 0.8, "HSE06": 0.79, "PBEsol": 0.68}, {"member": "β-Si₃N₄(0001) with 6.0 NH₂ and 6.0 NH per nm²", "note": "1s of surface N bonded to H and Si, and to Zr of the species; its sort is unchecked against measurements", "r²SCAN": 0.14, "HSE06": 0.15, "PBEsol": 0.12}, {"member": "TiN(111), with a full layer of NH in the places of the next N", "note": "1s of surface N bonded to H and 3 Ti, and to Zr of the species; its sort is unchecked against measurements", "r²SCAN": -0.37, "RPBE": -0.42, "PBEsol": -0.47}], "agreement": {"margin": 0.1, "all methods": {"on_each_member's_sign": {"agree": 3, "disagree": 0}, "on_each_pair's_order": {"agree": 3, "disagree": 0}}, "PBEsol against r²SCAN": {"on_each_member's_sign": {"agree": 3, "disagree": 0}, "on_each_pair's_order": {"agree": 3, "disagree": 0}, "mean_difference": -0.08, "mean_absolute_difference_as_percent_of_the_mean_size": 18.3, "mean_absolute_difference_in_changes_between_members_as_percent_of_their_mean_size": 8.5}, "HSE06 against r²SCAN": {"on_each_member's_sign": {"agree": 2, "disagree": 0}, "on_each_pair's_order": {"agree": 1, "disagree": 0}, "mean_difference": 0.0, "mean_absolute_difference_as_percent_of_the_mean_size": 2.1, "mean_absolute_difference_in_changes_between_members_as_percent_of_their_mean_size": 3.0}}}]}